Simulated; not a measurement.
{"series": "ZnO with n Be on cation sites, in a cell of 48 formula units, as a film at +1% strain", "what_changes": "the number n", "about": "These values are gathered from the members' own records, and the series may have further members that aren't given here. A pair of members is compared in the methods that have both. The methods disagree on it if two put it in opposite orders, each by more than any stated margin, and it's otherwise too close to tell if one is within that margin. Signs are counted likewise. A percentage is null where the mean size is within the margin. Agreement between methods doesn't show that they're right.", "quantities": [{"quantity": "the wurtzite phase's gap, in eV", "methods_and_checks": ["DFT, from structures that the learned potential PET-MAD proposed. Each semilocal functional has its own relaxations, and any other method is a single point on those of r²SCAN+rVV10. A film is a bulk cell, strained from its own composition's stress-free wurtzite phase. The gap counts a defect's level. The nearest checks against measurements follow. The HSE06 gap, against AlScN, AlBN, AlYN and ZnMgO films: 12% off on 13 values (mark 10%); the changes are 39% off; 7 of 8 go the right way. This missed our marks."], "members": [{"member": "n = 0 (Zn48O48)", "r²SCAN+rVV10": 1.22, "r²SCAN": 1.27, "PBEsol": 0.73, "LDA": 0.82, "HSE06": 2.57, "G₀W₀@r²SCAN": 3.09}, {"member": "n = 4 (Zn44Be4O48)", "r²SCAN+rVV10": 1.47, "r²SCAN": 1.52, "PBEsol": 0.98, "LDA": 1.08, "HSE06": 2.81}, {"member": "n = 12 (Zn36Be12O48)", "r²SCAN+rVV10": 2.09, "r²SCAN": 2.12, "PBEsol": 1.56, "LDA": 1.69, "HSE06": 3.41}], "agreement": {"margin": 0.03, "all methods": {"on_each_member's_sign": {"agree": 3, "disagree": 0}, "on_each_pair's_order": {"agree": 3, "disagree": 0}}, "r²SCAN against r²SCAN+rVV10": {"on_each_member's_sign": {"agree": 3, "disagree": 0}, "on_each_pair's_order": {"agree": 3, "disagree": 0}, "mean_difference": 0.0433, "mean_absolute_difference_as_percent_of_the_mean_size": 2.7, "mean_absolute_difference_in_changes_between_members_as_percent_of_their_mean_size": 2.3}, "PBEsol against r²SCAN+rVV10": {"on_each_member's_sign": {"agree": 3, "disagree": 0}, "on_each_pair's_order": {"agree": 3, "disagree": 0}, "mean_difference": -0.503, "mean_absolute_difference_as_percent_of_the_mean_size": 31.6, "mean_absolute_difference_in_changes_between_members_as_percent_of_their_mean_size": 4.6}, "LDA against r²SCAN+rVV10": {"on_each_member's_sign": {"agree": 3, "disagree": 0}, "on_each_pair's_order": {"agree": 3, "disagree": 0}, "mean_difference": -0.397, "mean_absolute_difference_as_percent_of_the_mean_size": 24.9, "mean_absolute_difference_in_changes_between_members_as_percent_of_their_mean_size": 1.1}, "HSE06 against r²SCAN+rVV10": {"on_each_member's_sign": {"agree": 3, "disagree": 0}, "on_each_pair's_order": {"agree": 3, "disagree": 0}, "mean_difference": 1.34, "mean_absolute_difference_as_percent_of_the_mean_size": 83.9, "mean_absolute_difference_in_changes_between_members_as_percent_of_their_mean_size": 3.4}}}, {"quantity": "the barrier to uniform reversal by the layered hexagonal structure, in meV per formula unit", "methods_and_checks": ["DFT, from structures that the learned potential PET-MAD proposed. Each semilocal functional has its own relaxations, and any other method is a single point on those of r²SCAN+rVV10. A film is a bulk cell, strained from its own composition's stress-free wurtzite phase. A barrier is its top over the starting state, so it leaves out the larger climb from any lower structure on the way. Barriers have no measured values. The nearest checks against measurements follow, for r²SCAN+rVV10. The steepest slope of a uniform reversal's energy against its polarisation, in stress-free cells, against alloy films' coercive fields: 4.0 times as large on 9 values (mark 50%). This missed our marks. In clamped AlScN it's 6 times. Films switch by nuclei and moving walls. That slope's relative changes, against those of coercive fields: the changes are 39% off; 12 of 14 go the right way. This met our marks."], "members": [{"member": "n = 0 (Zn48O48)", "r²SCAN+rVV10": 197.8, "r²SCAN": 199.0, "PBEsol": 198.6, "LDA": 214.3, "HSE06": 235.6, "RPA@r²SCAN": 222.1}, {"member": "n = 4 (Zn44Be4O48)", "r²SCAN+rVV10": 202.1, "r²SCAN": 199.4, "PBEsol": 201.5, "LDA": 219.7, "HSE06": 224.6}, {"member": "n = 12 (Zn36Be12O48)", "r²SCAN+rVV10": 206.4, "r²SCAN": 198.8, "PBEsol": 205.5, "LDA": 226.5, "HSE06": 208.8}], "agreement": {"margin": 2.0, "all methods": {"on_each_member's_sign": {"agree": 3, "disagree": 0}, "on_each_pair's_order": {"agree": 0, "disagree": 3}}, "r²SCAN against r²SCAN+rVV10": {"on_each_member's_sign": {"agree": 3, "disagree": 0}, "on_each_pair's_order": {"agree": 0, "disagree": 0, "too_close_to_tell": 3}, "mean_difference": -3.03, "mean_absolute_difference_as_percent_of_the_mean_size": 1.9, "mean_absolute_difference_in_changes_between_members_as_percent_of_their_mean_size": 102.3}, "PBEsol against r²SCAN+rVV10": {"on_each_member's_sign": {"agree": 3, "disagree": 0}, "on_each_pair's_order": {"agree": 3, "disagree": 0}, "mean_difference": -0.233, "mean_absolute_difference_as_percent_of_the_mean_size": 0.4, "mean_absolute_difference_in_changes_between_members_as_percent_of_their_mean_size": 19.8}, "LDA against r²SCAN+rVV10": {"on_each_member's_sign": {"agree": 3, "disagree": 0}, "on_each_pair's_order": {"agree": 3, "disagree": 0}, "mean_difference": 18.1, "mean_absolute_difference_as_percent_of_the_mean_size": 8.9, "mean_absolute_difference_in_changes_between_members_as_percent_of_their_mean_size": 41.9}, "HSE06 against r²SCAN+rVV10": {"on_each_member's_sign": {"agree": 3, "disagree": 0}, "on_each_pair's_order": {"agree": 0, "disagree": 3}, "mean_difference": 20.9, "mean_absolute_difference_as_percent_of_the_mean_size": 10.3, "mean_absolute_difference_in_changes_between_members_as_percent_of_their_mean_size": 411.6}}}, {"quantity": "the barrier on the lowest free path found, in meV per formula unit", "methods_and_checks": ["DFT, from structures that the learned potential PET-MAD proposed. Each semilocal functional has its own relaxations, and any other method is a single point on those of r²SCAN+rVV10. A film is a bulk cell, strained from its own composition's stress-free wurtzite phase. A barrier is its top over the starting state, so it leaves out the larger climb from any lower structure on the way. On a free path the rows of atoms needn't reverse in step, so its barrier depends on the cell's size. The main method is r²SCAN+rVV10. The other methods have only the saddle that is highest in the main one. Barriers have no measured values. The nearest checks against measurements follow, for r²SCAN+rVV10. The steepest slope of a uniform reversal's energy against its polarisation, in stress-free cells, against alloy films' coercive fields: 4.0 times as large on 9 values (mark 50%). This missed our marks. In clamped AlScN it's 6 times. Films switch by nuclei and moving walls. That slope's relative changes, against those of coercive fields: the changes are 39% off; 12 of 14 go the right way. This met our marks."]}, {"quantity": "the polarisation that reverses by the layered hexagonal structure, in μC/cm²", "methods_and_checks": ["DFT, from structures that the learned potential PET-MAD proposed. Each semilocal functional has its own relaxations, and any other method is a single point on those of r²SCAN+rVV10. A film is a bulk cell, strained from its own composition's stress-free wurtzite phase. The nearest checks against measurements follow, for r²SCAN+rVV10. The polarisation, against the remanent one of AlScN, AlBN, AlYN, AlGdN, GaScN and ZnMgO films: 7% off on 15 values (mark 10%); the changes are 37% off; 6 of 6 go the right way. This met our marks."], "members": [{"member": "n = 0 (Zn48O48)", "r²SCAN+rVV10": 81.1, "r²SCAN": 80.5, "PBEsol": 81.5, "LDA": 83.7}, {"member": "n = 4 (Zn44Be4O48)", "r²SCAN+rVV10": 83.6, "r²SCAN": 83.2, "PBEsol": 84.0, "LDA": 86.3}, {"member": "n = 12 (Zn36Be12O48)", "r²SCAN+rVV10": 88.5, "r²SCAN": 88.1, "PBEsol": 88.9, "LDA": 91.2}], "agreement": {"margin": 0.3, "all methods": {"on_each_member's_sign": {"agree": 3, "disagree": 0}, "on_each_pair's_order": {"agree": 3, "disagree": 0}}, "r²SCAN against r²SCAN+rVV10": {"on_each_member's_sign": {"agree": 3, "disagree": 0}, "on_each_pair's_order": {"agree": 3, "disagree": 0}, "mean_difference": -0.467, "mean_absolute_difference_as_percent_of_the_mean_size": 0.6, "mean_absolute_difference_in_changes_between_members_as_percent_of_their_mean_size": 2.7}, "PBEsol against r²SCAN+rVV10": {"on_each_member's_sign": {"agree": 3, "disagree": 0}, "on_each_pair's_order": {"agree": 3, "disagree": 0}, "mean_difference": 0.4, "mean_absolute_difference_as_percent_of_the_mean_size": 0.5, "mean_absolute_difference_in_changes_between_members_as_percent_of_their_mean_size": 0.0}, "LDA against r²SCAN+rVV10": {"on_each_member's_sign": {"agree": 3, "disagree": 0}, "on_each_pair's_order": {"agree": 3, "disagree": 0}, "mean_difference": 2.67, "mean_absolute_difference_as_percent_of_the_mean_size": 3.2, "mean_absolute_difference_in_changes_between_members_as_percent_of_their_mean_size": 1.4}}}]}